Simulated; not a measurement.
{"material": "amorphous Zr₅₃N₃₂P₁₅", "family": "amorphous metals", "design": {"base": "Zr", "second": "N", "second_percent": 32, "third": "P", "third_percent": 15, "fourth": null, "fourth_percent": 0}, "nominal_atomic_percent": {"N": 32.0, "P": 15.0, "Zr": 53.0}, "method": "The learned potential PET-MAD-S 1.6 cooled 6 melts of about 100 atoms (starting temperature 3600 to 3900 K) at 79 to 85 K/ps, with its pressure corrected to DFT's, to 45% of their starting temperature, and then to 300 K in a few ps. r²SCAN then relaxed each glass's atoms and volume at 0 K. Where there is nitrogen, springs keep its atoms from pairing while a cell is hot, so a real melt might lose that nitrogen as gas. So fast a quench leaves more disorder than a real glass has, and the composition may really crystallise or unmix. VASP then calculated the cells in r²SCAN at one k-point, without spin. A cell counts as relaxed if no force is over 0.15 eV/Å. For the moduli, our DFT code relaxed the atoms of each cell further, to a tolerance of 0.01 eV/Å, in r²SCAN at one k-point, at VASP's volume and with spin treated as in VASP. In the cells that gave moduli, no atom moved by more than 0.12 Å. Our DFT code then relaxed the atoms again under each of six strains, at ±1%. A cell gives no moduli if an atom then moves by over 0.15 Å. The cells that stay elastic may be stiffer than the others. One k-point is coarse for a metal, so a finer mesh could move the moduli either way. The moduli are Voigt's averages, an upper bound. Neighbours are counted within the mean of their solid-angle shells (but within 0.4 Å of the sum of their covalent radii for a pair with N, or of B or P with B, Si, P or Ge), and their means are over the atoms. The mean bond length averages each kind of bond's median. The formation energy is from the elements' crystals and molecules, whose runs had their own cutoff and k-meshes, with no correction.", "check_against_measurements": {"summary": "Against measurements on amorphous metals, this method's mean error, and its root-mean-square error in a change, were: density 3% high and 9% (31 cases); Young's modulus 9% low and 17% (58 cases, and 2 with no value). Over amorphous materials of all sorts, they were 1% high and 2% for 50 bond lengths, and 1% high and 13% for 53 coordination numbers. No formation energy or thermal conductivity was compared. Magnetisations were compared almost only for alloys rich in Fe, Co and Ni. The spins start parallel, so a dilute alloy can keep a moment here and really be no ferromagnet, as Co₄₅Y₅₅ did, with 0.12 T. Moduli for which DFT relaxed the atoms under strain, as here, weren't compared with measurements. In those that were, a learned potential proposed how the atoms shift, which relaxes them less fully, and so gives stiffer values. So this record's method is probably further below measured moduli, on average, than that comparison shows.", "properties": {"density": {"bar": "missed, with an error in a change of 9%, against a bar of 5.5% and 80% for predicting no change", "least_change_taken_as_resolved": "10%"}, "Young's modulus": {"bar": "unchecked", "least_change_taken_as_resolved": "22%"}}}, "density_g_per_cm3": {"mean": 5.992, "standard_error": 0.035, "cells": 6}, "youngs_modulus_gpa": {"mean": 150.307, "standard_error": 7.043, "cells": 4}, "mean_coordination": {"mean": 9.17, "standard_error": 0.09, "cells": 6}, "mean_bond_length_angstrom": {"mean": 2.768, "standard_error": 0.006, "cells": 6}, "formation_energy_ev_per_atom": {"mean": -1.401, "standard_error": 0.007, "cells": 6}, "reuss_lower_bound_on_youngs_modulus_gpa": 142.686, "neighbours": {"N": {"Zr": {"number": 5.219, "median_distance_angstrom": 2.259}}, "P": {"Zr": {"number": 6.822, "median_distance_angstrom": 2.716}}, "Zr": {"N": {"number": 3.151, "median_distance_angstrom": 2.259}, "P": {"number": 1.931, "median_distance_angstrom": 2.716}, "Zr": {"number": 7.138, "median_distance_angstrom": 3.247}}}, "notes_on_the_results": {"remarks": ["Cell 2 gave no elastic constants. An atom moved by over 0.15 Å under a strain of 1%, which doesn't count as elastic.", "Cell 5 gave no elastic constants. An atom moved by over 0.15 Å under a strain of 1%, which doesn't count as elastic."]}, "run_times": ["tight r²SCAN relaxation in our DFT code, 6 runs (98 to 102 atoms): 19 to 44 s each on 16 vCPUs (AMD EPYC).", "r²SCAN relaxations in our DFT code at a strain of each sign, 30 runs (98 to 102 atoms): 40 to 137 s each on 16 vCPUs (AMD EPYC, Intel Xeon)."]}